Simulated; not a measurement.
{"formula": "RbLiCdSe2", "space_group": "I-4m2", "property": "refractive index and optical absorption", "method": {"name": "r²SCAN+rVV10 by independent particles, moved to HSE06's gap, without excitons, local fields, phonons or spin–orbit coupling", "program": "dft", "known_error": "In our tests on 54 crystals with direct gaps over 1.2 eV, it missed the refractive index measured below the gap by 3% on average, while Abbe numbers were about a quarter too high, and absorption near the edge was often only half the measured."}, "notes": ["The onsets share the error of HSE06's gap. In our tests on 150 semiconductors to which it gave 1 to 4 eV, HSE06 missed the measured gap by 0.3 eV on average, and was up to about 1 eV too narrow in ionic ones.", "The remaining notes are on the crystal's structure and ground state.", "The gap in r²SCAN+rVV10 is typically 20 to 30% too narrow, by our tests."], "caution": "Some of these results are doubtful; see the notes after them.", "structure": {"cell": {"a": 4.308, "c": 14.207}, "sites": [["Rb", "2a", 0, 0, 0], ["Li", "2c", 0, 0.5, 0.25], ["Cd", "2d", 0, 0.5, 0.75], ["Se", "4e", 0, 0, 0.3591]], "relaxed_in": "r²SCAN+rVV10", "starting_structure": "a calculated one, made by putting other elements into a structure from the Materials Project or the Crystallography Open Database and relaxing it with the learned potential PET-OMat"}, "values": {"refractive_index_at_long_wavelengths": 2.21, "electronic_permittivity": 4.87, "refractive_index_at_589_nm": 2.35, "refractive_index_at_589_nm_by_polarisation": {"across c": 2.35, "along c": 2.36}, "birefringence_at_long_wavelengths": 0.006, "birefringence_at_589_nm": 0.008, "abbe_number": null, "onset_of_direct_absorption_at_1_per_μm_eV": 2.57, "onset_above_band_gap_eV": 0.1, "onset_of_direct_absorption_at_10_per_μm_eV": 3.52, "direct_absorption_at_589_nm_per_μm": 0, "efficiency_of_an_ideal_solar_cell_0.5_μm_thick_by_direct_absorption_percent": 11.1}, "ground_state": {"method": "r²SCAN+rVV10", "program": "dft", "energy_above_hull_meV_per_atom": 0, "magnetic_order": "none"}, "notes_on_the_results": {"notes": ["Every transition is moved up by 0.43 eV, which makes the least direct gap 2.47 eV, as in HSE06. That is also its band gap.", "The transition across r²SCAN+rVV10's least direct gap, at Γ, is allowed: its Kane energy 2|p|²/m is 2.70 eV, as a mean over polarisations (0.00 across c and 8.1 along c).", "Some polarisation reaches 1 per μm at 2.49 eV, and at 2.66 eV all of them do, a spread of 0.18 eV. By axis, it is first reached at 2.66 eV across c and 2.49 eV along c.", "Up to 9 eV, the mean ε₂, smoothed by 0.1 eV, has a peak of 8.3 at 7.0 eV.", "The mean index rises by 0.1790 from 656 to 486 nm, for an Abbe number of 7.6, which doesn't count, since the crystal absorbs at or near those wavelengths.", "Sunlight (AM1.5G) offers 6.6 mA/cm² above the band gap of 2.47 eV, of which a film 500 nm thick on a mirror, with no reflection at its front, absorbs 5.6. With only the radiative loss of a perfect absorber with that gap, a film's efficiency would be 11.1%.", "Spin–orbit coupling, which is left out, narrows the band gap by 0.08 eV, and may move the onsets by as much."]}, "run_times": {"this_property": ["HSE06 single point with band energies (5 atoms, 64 k-points, bands at 1 k-point): 17 s on 16 vCPUs (Intel Xeon).", "r²SCAN+rVV10 single point with independent-particle optics (5 atoms, 147 k-points, 57 bands, k·p interpolation between the k-points): 34 s on 4 vCPUs (AMD EPYC).", "r²SCAN+rVV10 single point with independent-particle optics (5 atoms, 147 k-points, 1 k-point for the optics, 10 empty bands): 18 s on 4 vCPUs (AMD EPYC).", "Together these used 8.0 vCPU-minutes."]}}